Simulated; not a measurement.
{"formula": "Ag2SiS3", "space_group": "P2_1/c", "property": "Bader charges", "method": {"name": "r²SCAN, with Bader's analysis of the density", "program": "our DFT code", "known_error": "In our tests on over 100 crystals, our DFT code's and VASP's mean charges of an element differed by 0.01 e in the median, and by about 0.3 e at most, in perchlorates, where our DFT code's match a calculation with all the electrons."}, "notes": ["Sites are numbered by element in the order of the structure's list, and are given only where an element's atoms differ by 0.05 e or more.", "A Bader charge is not an oxidation state: in a salt it's usually smaller, and in an alloy it also counts how the atoms share the space.", "Our own script averages the atoms' charges, and gives any maximum of the density on a bond between two like atoms of a non-metal or metalloid to those atoms.", "The remaining notes are on the crystal's structure and ground state.", "r²SCAN puts Cu's and Ag's filled d levels too high, so such a compound's gap is typically 0.6 to 1.1 eV too narrow, and can close."], "caution": "The crystal's structure or ground state is in some doubt; see the notes after the results.", "structure": {"cell": {"a": 6.642, "b": 6.657, "c": 13.241, "beta": 118.19}, "sites": [["Ag", "4e", 0.0089, 0.1092, 0.3931], ["Ag", "4e", 0.2559, 0.5299, 0.7522], ["Si", "4e", 0.3447, 0.6547, 0.4995], ["S", "4e", 0.0589, 0.7499, 0.3485], ["S", "4e", 0.3478, 0.1705, 0.0199], ["S", "4e", 0.391, 0.7035, 0.1501]], "relaxed_in": "r²SCAN", "starting_structure": "a calculated one from the Materials Project"}, "values": {"mean_charges_e": {"Ag": 0.45, "Si": 2.67, "S": -1.19}, "charges_of_unlike_sites_e": {"S1": -1.13, "S2": -1.32, "S3": -1.13}, "mean_basin_volumes_Å3": {"Ag": 20.4, "Si": 6.0, "S": 27.4}}, "ground_state": {"method": "r²SCAN", "program": "our DFT code", "energy_above_hull_meV_per_atom": 3, "magnetic_order": "none"}, "notes_on_the_results": {"notes": ["The remaining notes are on the crystal's structure and ground state.", "Learned potentials relaxed some other structures of this formula and put them higher, and DFT didn't calculate them, so one may still be lower."]}, "run_times": {"this_property": ["Our DFT code, r²SCAN single point with Bader charges (24 atoms, 72 k-points): 22 s on 16 vCPUs (AMD EPYC)."]}}